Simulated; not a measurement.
{"formula": "Y5HfIr6", "space_group": "Cmmm", "property": "Mössbauer parameters", "of": {"nucleus": "193Ir"}, "method": {"name": "r²SCAN", "program": "dft", "known_error": "These runs use's own PAW data, which differ from the ground state's."}, "notes": ["Spin–orbit coupling is left out, which can move the gradients at and beside Hf and Ir. In our tests it moved some heavy elements' by next to nothing, and Bi's in Bi₂Se₃ by over half."], "caution": "Some of these results are doubtful; see the notes after them.", "structure": {"cell": {"a": 4.708, "b": 14.162, "c": 7.014}, "sites": [["Y", "2a", 0, 0, 0], ["Y", "4i", 0, 0.3339, 0], ["Y", "4j", 0, 0.3322, 0.5], ["Hf", "2d", 0, 0, 0.5], ["Ir", "4l", 0, 0.5, 0.2687], ["Ir", "8n", 0, 0.1601, 0.2574]], "relaxed_in": "r²SCAN", "starting_structure": "a calculated one from the Alexandria database"}, "values": {"sites": {"Ir1": {"isomer_shift_mm_per_s": 1.15, "quadrupole_splitting_mm_per_s": -0.82, "Vzz_1e21_V_per_m2": -5.03, "asymmetry": 0.56, "Vzz_axis": "along a"}, "Ir2": {"isomer_shift_mm_per_s": 1.41, "quadrupole_splitting_mm_per_s": 0.92, "Vzz_1e21_V_per_m2": 5.55, "asymmetry": 0.67, "Vzz_axis": "at 70° to its shortest bond (to Hf)"}}, "mean_isomer_shift_mm_per_s": 1.32}, "ground_state": {"method": "r²SCAN", "program": "dft", "energy_above_hull_meV_per_atom": 14, "magnetic_order": "none", "kind_of_order_is_decided_in_this_method": false}, "notes_on_the_results": {"notes": ["The parameters are for atoms at rest. Velocities are for the γ ray of 73 keV. The splitting has the sign of eQVzz, for the ground level's tabulated quadrupole moment Q of +751 mb (Stone, IAEA, INDC(NDS)-0833, 2021). A site's number counts its element's sites in the structure's order.", "At Ir2, a coarser mesh of k-points changes the quadrupole splitting by 0.14 mm/s.", "By Löwdin's projections in the DFT code, Ir1's d orbitals hold 8.11 electrons, and dxy + dx²−y² − (dxz + dyz)/2 − dz² is +0.08, with z along the axis of Vzz; Ir2's d orbitals hold 8.13 electrons, and dxy + dx²−y² − (dxz + dyz)/2 − dz² is −0.07, with z along the axis of Vzz. These counts move charge from anions to cations, so they compare only between sites with like neighbours, and to about 0.03 electron. A positive imbalance makes Vzz more positive, but uneven p orbitals, which aren't counted, often outweigh it.", "The isomer shift is against Ir metal, from the density at the nucleus by a straight line that is fitted to the measured shifts of 7 sites. So few sites make the known error itself unsure, and five of them are complex ions, which we calculated in salts of our own choice."]}, "run_times": {"this_property": ["r²SCAN single point with electric field gradients (12 atoms, 900 k-points): 3.9 min on 4 vCPUs (Intel Xeon).", "r²SCAN single point with electric field gradients on a coarser k-mesh as a check (12 atoms, 384 k-points): 92 s on 4 vCPUs (Intel Xeon).", "r²SCAN single point (12 atoms, 384 k-points): 16 s on 16 vCPUs (AMD EPYC).", "Together these used 26 vCPU-minutes."]}}